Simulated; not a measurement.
{"formula": "C16H24CoN2O14S2", "space_group": "P-1", "property": "band gap", "method": {"name": "HSE06, without phonons or spin–orbit coupling", "program": "dft", "known_error": "In our tests on 44 magnetic insulators of 3d metals, HSE06 missed the measured gap, mostly an edge of absorption, by 0.7 eV on average, and was usually too wide."}, "notes": ["Coordinates of k are in the reciprocal axes of the conventional cell.", "The remaining notes are on the crystal's structure and ground state.", "r²SCAN+rVV10 can choose the wrong magnetic order, or give one to a crystal that really has none."], "caution": "The crystal's structure or ground state is in some doubt; see the notes after the results.", "values": {"band_gap_eV": 2.34, "gap_type": "direct", "valence_top_at": "zone-boundary point k = (0.5, −0.5, 0.5)", "conduction_bottom_at": "zone-boundary point k = (0.5, −0.5, 0.5)", "least_direct_gap_eV": 2.34}, "structure": {"cell": {"a": 6.991, "b": 7.547, "c": 11.743, "alpha": 103.96, "beta": 101.6, "gamma": 104.46}, "sites": [["N", "2i", 0.1907, 0.7618, 0.3459], ["H", "2i", 0.0208, 0.8845, 0.1943], ["H", "2i", 0.0536, 0.3772, 0.2779], ["H", "2i", 0.1127, 0.677, 0.9667], ["H", "2i", 0.1193, 0.3789, 0.037], ["H", "2i", 0.1091, 0.1786, 0.4117], ["H", "2i", 0.1835, 0.065, 0.8293], ["H", "2i", 0.3933, 0.8881, 0.5788], ["H", "2i", 0.3904, -0.0062, 0.0943], ["H", "2i", 0.3922, 0.1209, 0.008], ["H", "2i", 0.3806, 0.474, 0.2118], ["H", "2i", 0.4018, 0.5221, 0.8445], ["H", "2i", 0.4549, 0.6935, 0.7131], ["Co", "1a", 0, 0, 0], ["C", "2i", 0.1385, 0.444, 0.3733], ["C", "2i", 0.1703, 0.3337, 0.4487], ["C", "2i", 0.2202, 0.6437, 0.4222], ["C", "2i", 0.2853, 0.4206, 0.5719], ["C", "2i", 0.3318, 0.7331, 0.5442], ["C", "2i", 0.3656, 0.622, 0.6189], ["C", "2i", 0.4441, 0.6694, 0.1096], ["C", "2i", 0.4848, 0.4325, 0.8017], ["O", "2i", 0.0101, 0.2822, 0.0511], ["O", "2i", 0.0405, 0.0238, 0.8321], ["O", "2i", 0.0994, 0.6833, 0.2353], ["O", "2i", 0.2567, 0.9377, 0.3911], ["O", "2i", 0.2931, 0.5698, 0.0194], ["O", "2i", 0.3265, 0.0854, 0.069], ["O", "2i", 0.4589, 0.1554, 0.8719], ["S", "2i", 0.3199, 0.2655, 0.6571]], "relaxed_in": "r²SCAN+rVV10", "starting_structure": "a measured one from the Crystallography Open Database"}, "ground_state": {"method": "r²SCAN+rVV10", "program": "dft", "energy_above_hull_meV_per_atom": 266, "band_gap_eV": 1.06, "magnetic_order": "ferromagnetic", "kind_of_order_is_decided_in_this_method": false}, "notes_on_the_results": {"notes": ["Both edges belong to the majority spin.", "The conduction bands are as low at the zone-boundary point k = (0.5, −0.5, 0), to within 0.01 eV.", "The remaining notes are on the crystal's structure and ground state.", "Its volume ends 6% smaller than in the measured structure from which it began. The calculation leaves out thermal and zero-point expansion.", "The magnetic order is undecided, since the lowest states are too close to rank with confidence."]}, "run_times": {"this_property": ["HSE06 single point with band energies (59 atoms, 18 k-points, bands at 6 k-points, spin-polarised): 3.2 min on 32 vCPUs (Intel Xeon)."]}}